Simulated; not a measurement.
{"formula": "Ca7Pt2Ag2", "space_group": "Imm2", "property": "optical response and colour of a metal", "method": {"name": "r²SCAN", "program": "dft", "known_error": "In our tests on 21 metals, its reflectance near 633 nm missed the measured one by 4 percentage points in the median, but by 19 to 28 in copper, TiN and AuAl₂, and in an earlier test by 38 in VN."}, "notes": ["The spectrum is that of independent particles, without local fields or spin–orbit coupling. The free electrons' damping isn't calculated, but taken as 0.1 eV. The transitions between bands are smeared by 0.1 eV, and their lifetimes, which would smooth peaks and dips, are left out.", "A reflectance is a flat surface's at normal incidence, and the colour is that of its mirror reflection in daylight. They and ε are means over polarisations. The film is free-standing and has that mean ε, and the sunlight is AM1.5G. The sphere is far smaller than the wavelength, and a value for a range is a mean over photon energy.", "The lowest plasmon is taken as the first energy at which ε₁ rises through zero with an ε₂ under 2, or under 5 if that zero is sharp. The strongest peak of energy loss can lie far higher. Over 8 eV ε₁ often grazes zero, so the plasmon can be many eV wide, and another zero could have counted. Its energy hasn't been tested against measurement."], "structure": {"cell": {"a": 4.146, "b": 15.579, "c": 9.537}, "sites": [["Ca", "2a", 0, 0, 0], ["Ca", "4d", 0, 0.1217, 0.4108], ["Ca", "4d", 0, 0.3131, 0.6182], ["Ca", "4d", 0, 0.3565, 0.2479], ["Pt", "4d", 0, 0.2391, 0.9173], ["Ag", "2a", 0, 0, 0.6709], ["Ag", "2b", 0, 0.5, 0.7424]], "relaxed_in": "r²SCAN", "starting_structure": "a calculated one from the Alexandria database"}, "values": {"unscreened_plasma_energy_of_free_electrons_eV": 3.16, "least_unscreened_plasma_energy_over_polarisations_eV": 3.09, "polarisation_of_plasmon_and_onset": "none, as they are those of the mean ε", "lowest_plasmon_eV": 9.53, "interband_onset_eV": null, "reflectance_percent": {"450 nm": 45, "550 nm": 65, "633 nm": 72, "650 nm": 73}, "permittivity_at_633_nm": {"ε1": -11, "ε2": 8.1}, "interband_ε2": {"0.5 eV": 58, "0.75 eV": 39, "1 eV": 32, "1.25 eV": 29, "1.5 eV": 22, "2 eV": 7.3, "3 eV": 4.5, "5 eV": 3.8}, "plasmonic_quality_−ε1/ε2_at_633_nm": 1.3, "colour_CIELAB": {"L*": 84, "a*": 0, "b*": 19, "C*": 19}, "sunlight_absorbed_by_an_opaque_piece_percent": 36, "daylight_through_a_10_nm_film_percent": 52, "width_of_hyperbolic_range_eV": 0.0, "absorption_of_a_small_sphere_in_water_um2_per_um3": {"400 to 700 nm": 42, "700 to 1350 nm": 5.2}, "mean_interband_ε2_from_800_to_2500_nm": 34}, "ground_state": {"method": "r²SCAN", "program": "dft", "energy_above_hull_meV_per_atom": 45, "magnetic_order": "none"}, "notes_on_the_results": {"notes": ["The free electrons' plasma energy is 3.16 eV (3.3 along a, 3.1 along b and 3.1 along c). With the transitions between bands, the lowest plasmon lies at 9.53 eV, where the mean ε₁ rises through zero and ε₂, with the free electrons' part, is 0.92.", "The mean ε₂ of the transitions between bands is already over 1 at 0.3 eV, the lowest energy that is looked at, so no onset is given. A clear window, in which it stays under 1 just above the plasmon, is looked for only where the plasmon lies under 5 eV.", "At 633 nm, depending on the polarisation, it reflects 68% along a, 75% along b and 74% along c, a contrast of 7 points.", "The absorption of a small sphere of it in water has no strong, clear peak between 0.5 and 5 eV. The sphere's plasmon needs ε₁ near −3.5 and a small ε₂.", "From 5.01 eV to 5.38 eV, ε₁ is negative for one polarisation and positive for another, and that is the widest of several such stretches. But to count as hyperbolic it has to be larger in size than ε₂ in both, and no such range is 0.05 eV wide. Within that stretch it comes nearest at 5.08 eV, where ε is 0.09 + 3.6i along a, −0.86 + 3.5i along b and −0.50 + 3.9i along c."]}, "run_times": {"this_property": ["r²SCAN single point with independent-particle optics (11 atoms, 216 k-points, 108-point k-mesh for the optics, 204 bands, k·p interpolation between the k-points): 2.5 min on 4 vCPUs (AMD EPYC)."]}}